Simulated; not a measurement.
{"material": "GaN with Sc on 16.7% of the cation sites, with the dopants in quasi-random arrangement 2, stress-free", "series": ["GaN with 8 Sc on cation sites, in a cell of 48 formula units, stress-free: the dopants' arrangement changes", "GaN with n Sc on cation sites, in a cell of 48 formula units, with the dopants in quasi-random arrangement 2, stress-free: the number n changes"], "method": "Plane-wave PAW DFT in our DFT code, with static nuclei, in a neutral periodic cell of 48 formula units, Ga40Sc8N48. Structures were searched with the learned potential PET-MAD, which also proposed the steps, and relaxed on r²SCAN+rVV10's forces at the k-point (¼, ¼, ¼). Values in r²SCAN, PBEsol and LDA are each relaxed again in that functional, on its own lattice, and HSE06's are single points on the r²SCAN+rVV10 structures. Energies, gaps and charges are taken on four k-points that include Γ, after a search for lower electronic states, which also tries spin in the main method, and in the others if the gap is narrow. A gap is between the last filled and the first empty level there, a defect's included. The smooth cutoff is centred at 570 eV, or 510 eV in HSE06. The cell's size and c/a are free, and it keeps its hexagonal shape. The cations are in one fixed quasi-random arrangement. Coordinations are Hoppe's effective ones, with their weighted bond lengths. The dopants' and vacancies' sites aren't searched again in the reversed state, so it can differ in energy. Uniform reversal is a climbing elastic band on which the columns of atoms along c are held in step. The atoms are otherwise free. A barrier is its top over the starting state. That top wasn't tested for a second unstable direction, so a lower way may lie beside it. The polarisation is half the charge that a reversal moves along c, by Berry phases. Those phases, and the images' and the reversed state's energies, are at (¼, ¼, ¼). The steepest slope is the field along c at which the band's own path would run downhill throughout. Nothing is relaxed in a field, so it only estimates the intrinsic coercive field. Real films switch by nuclei and moving walls, at lower fields. The free path holds no atoms, and its barrier depends on the cell's size. It was searched with PET-MAD, on which its way between the saddles rests. The other methods have only the saddle that is highest in the main one.", "known_errors": ["The checks against measurements give mean differences, for r²SCAN+rVV10 unless another method is named. Our marks were set beforehand. A value's is in brackets, and changes between compositions or stresses have to be within 50% of their size, with 80% going the right way.", "The polarisation, against the remanent one of AlScN, AlBN, AlYN, AlGdN, GaScN and ZnMgO films: 7% off on 15 values (mark 10%); the changes are 37% off; 6 of 6 go the right way. This met our marks.", "The steepest slope of a uniform reversal's energy against its polarisation, in stress-free cells, against alloy films' coercive fields: 4.0 times as large on 9 values (mark 50%). This missed our marks. In clamped AlScN it's 6 times. Films switch by nuclei and moving walls.", "That slope's relative changes, against those of coercive fields: the changes are 39% off; 12 of 14 go the right way. This met our marks.", "Barriers have no measured values. Other dopants weren't checked, nor the effects of vacancies.", "VASP's r²SCAN+rVV10 differs by 1% on 6 barriers (of 228 meV per formula unit on average).", "In undoped crystals, on 24 barriers (of 409 meV per formula unit on average), the differences from the RPA are 3% for r²SCAN+rVV10, 4% for r²SCAN, 8% for PBEsol, 4% for LDA and 2% for HSE06.", "The free path is searched twice, the second time harder, and the lower sound one is kept. ", "Our DFT code warns that the Berry phases' mesh is coarse, but 2×2×4 k-points changed 7 polarisations by 0.2% at most.", "Another quasi-random arrangement of the dopants changed 12 uniform barriers by 4% on average, and 19 meV per formula unit at most."], "starting_state": {"r²SCAN+rVV10": {"a_A": 3.235, "c_A": 5.197, "c_over_a": 1.607, "mean_u": 0.3803, "least_and_most_buckling_of_a_column_A": [0.48, 0.66], "volume_per_cation_site_A3": 23.55, "by_element": {"Ga": {"coordination": 4.0, "bond_A": 1.952, "bader_charge_e": 1.65}, "Sc": {"coordination": 4.0, "bond_A": 2.067, "bader_charge_e": 1.9}, "N": {"coordination": 3.9, "bond_A": 1.966, "bader_charge_e": -1.69}}}, "gap_eV": {"r²SCAN+rVV10": 2.7, "HSE06": 3.55}}, "uniform_reversal": {"by the layered hexagonal structure": {"motion": "Each buckled layer flattens, and buckles the other way.", "barrier_meV_per_formula_unit": {"r²SCAN+rVV10": 336.9, "r²SCAN": 346.4, "PBEsol": 316.3, "LDA": 324.6, "HSE06": 343.2}, "polarisation_uC_per_cm2": {"r²SCAN+rVV10": 126.3, "r²SCAN": 125.8, "PBEsol": 126.2, "LDA": 128.6}, "steepest_slope_as_a_field_there_and_back_MV_per_cm": {"r²SCAN+rVV10": [31.4, 31.4], "r²SCAN": [31.7, 31.7], "PBEsol": [29.7, 29.6], "LDA": [30.6, 30.6]}, "reversed_state's_energy_meV_per_formula_unit": {"r²SCAN+rVV10": -0.6, "r²SCAN": -0.6, "PBEsol": -0.5, "LDA": -0.6}, "r²SCAN+rVV10": {"anions'_mean_travel_against_the_cations_A": 1.244, "effective_charge_of_an_anion_over_that_travel_e": -2.98, "images": {"charge_switched_uC_per_cm2": [0.0, 6.4, 16.1, 31.3, 54.9, 87.3, 126.2, 165.2, 197.7, 221.3, 236.4, 246.1, 252.5], "energy_meV_per_formula_unit": [0.0, 15.1, 58.5, 126.6, 214.1, 298.9, 337.0, 298.7, 213.3, 125.5, 57.5, 14.4, -0.6], "largest_force_left_eV_per_A": 0.04}}, "top": {"r²SCAN+rVV10": {"a_A": 3.379, "c_A": 4.599, "c_over_a": 1.361, "mean_u": 0.5, "least_and_most_buckling_of_a_column_A": [0.0, 0.0], "volume_per_cation_site_A3": 22.74, "by_element": {"Ga": {"coordination": 3.8, "bond_A": 1.971, "bader_charge_e": 1.69}, "Sc": {"coordination": 4.6, "bond_A": 2.11, "bader_charge_e": 1.9}, "N": {"coordination": 3.9, "bond_A": 1.991, "bader_charge_e": -1.73}}}, "gap_eV": {"r²SCAN+rVV10": 1.98, "HSE06": 2.77}}}}, "lowest_free_path_found": {"search": "PET-MAD relaxed 10 paths, towards 1 reversed state. The one that was kept, by its r²SCAN+rVV10 top, began as the route by the layered hexagonal structure, taken by single columns. It has 21 high summits in PET-MAD, of which r²SCAN+rVV10 refined 1.", "barrier_meV_per_formula_unit": {"r²SCAN+rVV10": 100.0, "r²SCAN": 94.9, "PBEsol": 93.5, "LDA": 99.3, "HSE06": 91.9}, "r²SCAN+rVV10": {"barrier_eV_per_cell": 4.8, "barrier_over_the_lowest_uniform_one": 0.3, "columns_at_the_top": {"under a fifth of the way": 7, "on their way": 1, "over four fifths of the way": 16}}, "top": {"r²SCAN+rVV10": {"a_A": 3.251, "c_A": 5.252, "c_over_a": 1.615, "mean_u": 0.5448, "least_and_most_buckling_of_a_column_A": [-0.68, 0.69], "volume_per_cation_site_A3": 24.04, "by_element": {"Ga": {"coordination": 3.9, "bond_A": 1.947, "bader_charge_e": 1.66}, "Sc": {"coordination": 4.0, "bond_A": 2.071, "bader_charge_e": 1.9}, "N": {"coordination": 3.9, "bond_A": 1.962, "bader_charge_e": -1.7}}}, "gap_eV": {"r²SCAN+rVV10": 2.36, "HSE06": 3.2}}}, "changes": {"from": "GaN with Sc on 16.7% of the cation sites, stress-free", "the barrier to uniform reversal by the layered hexagonal structure, in meV per formula unit": {"r²SCAN+rVV10": 1.0, "r²SCAN": 1.1, "PBEsol": 1.0, "LDA": 1.1, "HSE06": 1.2, "methods_agree_on_the_sign": "too close to tell"}, "the barrier on the lowest free path found, in meV per formula unit": {"r²SCAN+rVV10": -3.2, "r²SCAN": -2.9, "PBEsol": -2.7, "LDA": -3.3, "HSE06": -2.7, "methods_agree_on_the_sign": "yes"}, "the polarisation that reverses by the layered hexagonal structure, in μC/cm²": {"r²SCAN+rVV10": 0.1, "r²SCAN": 0.1, "PBEsol": 0.1, "LDA": 0.1, "methods_agree_on_the_sign": "too close to tell"}}, "r²SCAN+rVV10_structure_at_the_top_by_the_layered_hexagonal_structure": {"cell_A": [[10.137, 0.0, 0.0], [0.0, 11.705, 0.0], [0.0, 0.0, 9.198]], "fractional_positions": {"Ga": "0.9960 0.0007 0.9694; 0.1564 0.2505 0.9698; 0.0025 0.1696 0.2246; 0.1639 0.4179 0.2200; 0.9984 0.0005 0.4697; 0.1670 0.2547 0.4701; 0.0031 0.1668 0.7150; 0.1644 0.4166 0.7200; 0.9945 0.4982 0.9684; 0.1557 0.7511 0.9693; 0.0012 0.6613 0.2237; 0.1651 0.9169 0.2224; 0.9998 0.4992 0.4719; 0.1636 0.7482 0.4703; 0.0006 0.6652 0.7164; 0.1625 0.9159 0.7172; 0.3306 0.1667 0.2191; 0.4992 0.2542 0.4711; 0.3299 0.1703 0.7212; 0.4988 0.4216 0.7231; 0.3285 0.6721 0.2180; 0.5001 0.9171 0.2192; 0.3309 0.5035 0.4708; 0.5033 0.7461 0.4698; 0.3308 0.6697 0.7215; 0.5023 0.9125 0.7202; 0.6746 0.9994 0.9681; 0.8375 0.2487 0.9687; 0.6662 0.1660 0.2207; 0.8376 0.4150 0.2242; 0.6682 0.9971 0.4703; 0.8348 0.2499 0.4707; 0.8362 0.4174 0.7168; 0.6756 0.4986 0.9719; 0.8390 0.7469 0.9714; 0.6719 0.6644 0.2207; 0.6699 0.5001 0.4712; 0.8345 0.7477 0.4685; 0.6701 0.6646 0.7203; 0.8357 0.9114 0.7172", "Sc": "0.3283 0.9993 0.9681; 0.5001 0.2509 0.9705; 0.5012 0.4212 0.2245; 0.3339 0.0000 0.4714; 0.3249 0.5040 0.9687; 0.5052 0.7494 0.9707; 0.6702 0.1650 0.7156; 0.8354 0.9162 0.2221", "N": "0.0088 0.0066 0.2215; 0.1671 0.2535 0.2249; 0.0016 0.1670 0.4687; 0.1667 0.4200 0.4747; 0.9975 0.0008 0.7177; 0.1657 0.2506 0.7149; 0.9977 0.1644 0.9707; 0.1525 0.4119 0.9655; 0.0007 0.4971 0.2220; 0.1625 0.7522 0.2250; 0.9993 0.6637 0.4689; 0.1580 0.9127 0.4733; 0.9999 0.5014 0.7183; 0.1644 0.7500 0.7147; 0.9991 0.6622 0.9712; 0.1525 0.9125 0.9661; 0.3318 0.9983 0.2200; 0.4994 0.2444 0.2169; 0.3339 0.1763 0.4692; 0.4992 0.4204 0.4698; 0.3338 0.0001 0.7196; 0.4929 0.2563 0.7242; 0.3188 0.1728 0.9710; 0.5079 0.4264 0.9768; 0.3225 0.5072 0.2178; 0.5024 0.7483 0.2190; 0.3337 0.6685 0.4699; 0.5079 0.9096 0.4698; 0.3315 0.5028 0.7217; 0.5008 0.7464 0.7214; 0.3205 0.6780 0.9699; 0.5111 0.9231 0.9694; 0.6599 0.0034 0.2234; 0.8330 0.2490 0.2245; 0.6649 0.1670 0.4717; 0.8347 0.4156 0.4715; 0.6695 0.9888 0.7154; 0.8442 0.2541 0.7150; 0.6778 0.1626 0.9653; 0.8345 0.4123 0.9694; 0.6790 0.5023 0.2259; 0.8368 0.7414 0.2233; 0.6686 0.6652 0.4729; 0.8347 0.9151 0.4683; 0.6681 0.4984 0.7166; 0.8364 0.7474 0.7167; 0.6810 0.6607 0.9680; 0.8354 0.9127 0.9712"}}, "run_times": ["one route's r²SCAN+rVV10 relaxations and elastic bands in our DFT code, with starts and steps from PET-MAD (96 atoms): 525 s on 8 vCPUs (AMD EPYC).", "a search for paths with PET-MAD, and its r²SCAN+rVV10 saddles in our DFT code, 2 runs (96 atoms): 1,593 to 9,321 s each on 16 vCPUs (AMD EPYC, Intel Xeon).", "r²SCAN+rVV10 single points in our DFT code, with a search for lower electronic states and Bader charges (96 atoms): 934 s on 8 vCPUs (AMD EPYC).", "the phases, bands and saddle relaxed again in r²SCAN, in our DFT code, with steps from PET-MAD (96 atoms): 554 s on 8 vCPUs (AMD EPYC).", "r²SCAN single points in our DFT code, with a search for lower electronic states (96 atoms): 442 s on 8 vCPUs (AMD EPYC).", "the phases, bands and saddle relaxed again in PBEsol, in our DFT code, with steps from PET-MAD (96 atoms): 417 s on 8 vCPUs (AMD EPYC).", "PBEsol single points in our DFT code, with a search for lower electronic states (96 atoms): 205 s on 8 vCPUs (Intel Xeon).", "the phases, bands and saddle relaxed again in LDA, in our DFT code, with steps from PET-MAD (96 atoms): 757 s on 8 vCPUs (Intel Xeon).", "LDA single points in our DFT code, with a search for lower electronic states (96 atoms): 136 s on 8 vCPUs (AMD EPYC 9755).", "HSE06 single points in our DFT code, with a search for lower electronic states (96 atoms): 1,513 s on 16 vCPUs (Intel Xeon).", "r²SCAN+rVV10 single points in our DFT code, with a search for lower electronic states and Berry phases (96 atoms): 915 s on 16 vCPUs (Intel Xeon).", "r²SCAN single points in our DFT code, with a search for lower electronic states and Berry phases (96 atoms): 1,407 s on 8 vCPUs (Intel Xeon).", "PBEsol single points in our DFT code, with a search for lower electronic states and Berry phases (96 atoms): 300 s on 8 vCPUs (Intel Xeon).", "LDA single points in our DFT code, with a search for lower electronic states and Berry phases (96 atoms): 202 s on 8 vCPUs (Intel Xeon)."]}